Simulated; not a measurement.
{"formula": "Sr2PdZn2P3", "space_group": "P6_3/mmc", "property": "Bader charges", "method": {"name": "r²SCAN, with Bader's analysis of the density", "program": "our DFT code", "known_error": "In our tests on over 100 crystals, our DFT code's and VASP's mean charges of an element differed by 0.01 e in the median, and by about 0.3 e at most, in perchlorates, where our DFT code's match a calculation with all the electrons."}, "notes": ["Sites are numbered by element in the order of the structure's list, and are given only where an element's atoms differ by 0.05 e or more.", "A Bader charge is not an oxidation state: in a salt it's usually smaller, and in an alloy it also counts how the atoms share the space.", "Our own script averages the atoms' charges, and gives any maximum of the density on a bond between two like atoms of a non-metal or metalloid to those atoms.", "Electrons between the atoms, as in an electride, count as an atom's unless the density has a maximum there."], "values": {"mean_charges_e": {"Sr": 1.43, "Pd": -0.54, "Zn": 0.63, "P": -1.2}, "charges_of_unlike_sites_e": {"P1": -0.9, "P2": -1.34}, "mean_basin_volumes_Å3": {"Sr": 18.6, "Pd": 22.4, "Zn": 14.6, "P": 26.7}}, "structure": {"cell": {"a": 4.106, "c": 23.131}, "sites": [["Sr", "4e", 0, 0, 0.1533], ["Pd", "2c", "1/3", "2/3", 0.25], ["Zn", "4f", "1/3", "2/3", 0.5396], ["P", "2d", "1/3", "2/3", 0.75], ["P", "4f", "1/3", "2/3", 0.0686]], "relaxed_in": "r²SCAN", "starting_structure": "a calculated one, made by putting other elements into a structure from the Materials Project or the Crystallography Open Database and relaxing it with the learned potential PET-OMat"}, "ground_state": {"method": "r²SCAN", "program": "our DFT code", "energy_above_hull_meV_per_atom": 3, "magnetic_order": "none"}, "run_times": {"this_property": ["Our DFT code, r²SCAN single point with Bader charges (16 atoms, 432 k-points): 12 s on 16 vCPUs (AMD EPYC)."]}}